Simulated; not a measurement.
{"formula": "MnVSb2O8", "space_group": "Cmmm", "property": "magnetocrystalline anisotropy and orbital moments", "method": {"name": "r²SCAN with spin–orbit coupling, in the projected form, by second variation, without the spins' canting", "program": "dft", "known_error": "Our tests hardly cover such a crystal, and so don't give its error. r²SCAN has no unique form for spins that can tilt. On 60 random magnets with small cells, in the DFT code but with older PAW data and coarser k-meshes, the spin–orbit part in its multicollinear form, which we trust less, differed from the projected form's by a median of 21%, and had the other sign for 6."}, "notes": ["These values belong to the calculated collinear order, which may well not be the real one, and another order would have others.", "None of the insulators with first-row d³ or high-spin d⁵ ions that we set against measurement had a measured anisotropy over 0.3 meV per magnetic atom. Where the calculated one was larger, PBE and r²SCAN have differed by as much as a factor of two or three.", "The anisotropy is for 0 K, and includes the dipolar energy. We haven't tested the orbital moments against measurements.", "An element's sites are numbered as they come in the structure.", "The remaining notes are on the crystal's structure and ground state.", "In our tests on oxides, the gap in r²SCAN with a U missed measured ones by 0.5 eV on average, and was about as often too wide as too narrow.", "r²SCAN+U can choose the wrong magnetic order, or give one to a crystal that really has none."], "caution": "Some of these results are doubtful; see the notes after them.", "structure": {"cell": {"a": 6.448, "b": 6.785, "c": 6.117}, "sites": [["Mn", "2a", 0, 0, 0], ["V", "2d", 0, 0, 0.5], ["Sb", "4l", 0, 0.5, 0.2472], ["O", "4i", 0, 0.3114, 0], ["O", "4j", 0, 0.3073, 0.5], ["O", "8o", 0.1948, 0, 0.2461]], "relaxed_in": "r²SCAN+U (U = 1.7 eV on Mn and 1 eV on V)", "starting_structure": "a calculated one from the Alexandria database"}, "values": {"anisotropy_constant_MJ_per_m3": 0.96, "anisotropy_energy_meV_per_magnetic_atom": 0.4, "easy_axis": "[0.02 1 0]", "hard_axis": "[1 −0.02 0]", "direction_is_clear_of_the_known_error": null, "orbital_moments_μB": {"spins along [0.02 1 0]": {"Mn": -0.026, "V": -0.035}, "spins along c": {"Mn": -0.005, "V": -0.03}}}, "ground_state": {"method": "r²SCAN+U", "program": "dft", "energy_above_hull_meV_per_atom": 38, "magnetic_order": "antiferromagnetic"}, "notes_on_the_results": {"notes": ["In the calculated order, spins are opposed in all of the Mn–V pairs at 3.06 Å. The real crystal's pattern can be another.", "These values may be far off, even in sign, since it is an insulator whose Mn has 4 of one spin's d orbitals, and none of the other's, over 80% full.", "Spin–orbit coupling is added to the collinear state by second variation. In r²SCAN the spin moments within atomic spheres are Mn ±3.31, V ±1.49, O1 ±0.03 μB. This calculation leaves out the U, so its moments and gap differ from the ground state's. The magnetic atoms are taken to be those of Mn and V. Without spin–orbit coupling, and on a rough k-mesh, the gap is about 0.6 eV.", "The easiest direction comes out as [0.02 1 0]. Spins along c cost 0.40 meV per magnetic atom more, and along [1 −0.02 0], the hardest, 0.42. The barrier between the first two is K = 0.96 MJ/m³. The order has less symmetry than the crystal, and this is for the domain whose spins are reversed by the shortest step along [1 −1 0] and kept by that along [110].", "In meV per magnetic atom, the energy along c less that along [0.02 1 0] is made of +0.368 from spin–orbit coupling in second variation and +0.034 from the dipolar fields between the atoms (without a sample's shape). Half the change in each element's spin–orbit energy is Mn +0.370, V −0.002, Sb +0.012, O −0.010. That splits what two elements cause together equally between them, and would add up to the first part if second order were exact.", "Orbital moments are means over a site's atoms, projected on orthogonalised (Löwdin) atomic orbitals, in second variation, and positive where parallel to the atom's spin.", "The dipolar part is summed over the spin density of the run without spin–orbit coupling. It leaves out each atom's field on itself, taking an atom to be all the points that lie nearest to it. With touching spheres as the atoms, it would be +0.040 meV per magnetic atom, in place of +0.034.", "In its projected form, r²SCAN sees the spin density only along the direction that is being tested, so a tilt of the spins away from that direction has no exchange field. Symmetry lets the spins cant when they lie along some of these directions. The projected form leaves out the energy of that canting, which can exceed the whole anisotropy, and reverse its sign. Second variation in the multicollinear form, which includes canting but can also give an ion a false anisotropy, above all one of spin ½, would make the whole energy along c less that along [0.02 1 0] +0.44 meV per magnetic atom, in place of +0.40.", "The finest k-mesh has 576 points, with a smearing of 0.05 eV. The directions are compared by their free energies at that smearing. The PAW data and the cutoff, of 594 eV, are the defaults of the DFT code."]}, "run_times": {"this_property": ["r²SCAN single point (24 atoms, 72 k-points, spin-polarised): 48 s on 4 vCPUs (Intel Xeon).", "NumPy and SciPy, dipolar sum over the spin density: 16 s on 4 vCPUs (Intel Xeon).", "r²SCAN single point with force-theorem magnetic anisotropy, continued from the converged state, 2 runs (24 atoms, 72 k-points, 576-point k-mesh for the non-self-consistent bands, spin-polarised): 6.7 to 8.9 min each on 4 vCPUs (Intel Xeon).", "Together these used 67 vCPU-minutes."]}}